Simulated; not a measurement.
{"formula": "Tl2FeSnCl6", "space_group": "P-1", "property": "electric field gradients and quadrupole couplings", "method": {"name": "r²SCAN+U+rVV10 (U = 2.5 eV on Fe)", "program": "dft", "known_error": "In our tests on 74 crystals, none a known magnet or with a U, 83 quadrupole couplings lay typically 10% from the measured ones, but small ones can be far off, and in four salts with nearly degenerate d orbitals Fe's Mössbauer splittings were mostly 1.6 to 3 times too large."}, "notes": ["The gradients are for atoms at rest. Vzz is the tensor's principal value of largest size. A coupling is the size of eQVzz/h, for the isotope's tabulated quadrupole moment Q (Stone, IAEA, INDC(NDS)-0833, 2021). A site's number counts its element's sites in the structure's order.", "Spin–orbit coupling is left out, which can move the gradients at and beside Tl and Sn. In our tests it moved some heavy elements' by next to nothing, and Bi's in Bi₂Se₃ by over half.", "We haven't compared a gradient at Tl with measurement, so the known error doesn't cover it.", "The gradients are those of the magnetic state, whose order, uneven filling of the orbitals or slight distortion can give a site a gradient or an asymmetry that the structure's symmetry forbids. Where it makes a site's atoms differ, the largest is given. An NQR line leaves out the hyperfine field of that order, which would split it.", "The remaining notes are on the crystal's structure and ground state.", "In our tests on five chlorides and bromides, the gap in r²SCAN with a U was up to 1.5 eV too narrow.", "r²SCAN+U+rVV10 can choose the wrong magnetic order, or give one to a crystal that really has none.", "With a U, an order of the d orbitals can distort a crystal far more than it really does."], "caution": "Some of these results are doubtful; see the notes after them.", "values": {"sites": {"Tl": {"Vzz_1e21_V_per_m2": -4.25, "asymmetry": 0.19}, "Fe": {"Vzz_1e21_V_per_m2": 18.4, "asymmetry": 0.06}, "Sn": {"Vzz_1e21_V_per_m2": 1.64, "asymmetry": 0.81}, "Cl1": {"Vzz_1e21_V_per_m2": 8.5, "asymmetry": 0.07, "Vzz_axis": "at 13° to its shortest bond (to Fe)", "isotope": "35Cl", "quadrupole_coupling_size_MHz": 16.8, "highest_NQR_line_MHz": 8.4}, "Cl2": {"Vzz_1e21_V_per_m2": 8.31, "asymmetry": 0.08, "Vzz_axis": "along its bonds to Fe and Sn", "isotope": "35Cl", "quadrupole_coupling_size_MHz": 16.4, "highest_NQR_line_MHz": 8.21}, "Cl3": {"Vzz_1e21_V_per_m2": 9.32, "asymmetry": 0.09, "Vzz_axis": "at 12° to its shortest bond (to Fe)", "isotope": "35Cl", "quadrupole_coupling_size_MHz": 18.4, "highest_NQR_line_MHz": 9.22}}}, "structure": {"cell": {"a": 7.158, "b": 7.184, "c": 7.214, "alpha": 119.17, "beta": 90.97, "gamma": 117.66}, "sites": [["Tl", "2i", 0.2315, 0.4947, 0.7584], ["Fe", "1a", 0, 0, 0], ["Sn", "1f", 0.5, 0, 0.5], ["Cl", "2i", 0.166, 0.9825, 0.6955], ["Cl", "2i", 0.2101, 0.4755, 0.2007], ["Cl", "2i", 0.3133, 0.0415, 0.1904]], "relaxed_in": "r²SCAN+U+rVV10 (U = 2.5 eV on Fe)", "starting_structure": "a calculated one from the Alexandria database"}, "ground_state": {"method": "r²SCAN+U+rVV10", "program": "dft", "energy_above_hull_meV_per_atom": 45, "magnetic_order": "antiferromagnetic"}, "notes_on_the_results": {"notes": ["By Löwdin's projections, Cl1's p orbital along the axis of Vzz holds 1.75 electrons, and the two across it 1.88 each on average; Cl2's p orbital along the axis of Vzz holds 1.75 electrons, and the two across it 1.88 each on average; Cl3's p orbital along the axis of Vzz holds 1.75 electrons, and the two across it 1.88 each on average. These counts move charge from anions to cations, so they compare only between sites with like neighbours, and to about 0.03 electron. In our tests an imbalance of under 0.2 electron followed the gradient poorly.", "Where the asymmetry is near 1, Vzz's sign and axis say little.", "The remaining notes are on the crystal's structure and ground state.", "The crystal's relaxation began in space group R-3 with 10 atoms in the primitive cell, and didn't keep that symmetry.", "The electrons with a U may settle in several states, and this is the lowest that a search found in this cell."]}, "run_times": {"this_property": ["r²SCAN+U+rVV10 single point with electric field gradients (20 atoms, 90 k-points, spin-polarised): 82 s on 16 vCPUs (Intel Xeon).", "r²SCAN+U+rVV10 single point (20 atoms, 90 k-points, spin-polarised): 2.2 min on 16 vCPUs (Intel Xeon).", "Together these used 57 vCPU-minutes."]}}